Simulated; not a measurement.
{"formula": "LiZnP", "space_group": "F-43m", "property": "relaxed structure and ground state", "method": {"name": "PBEsol", "program": "dft", "in_general": "The crystal is relaxed with density functional theory in a plane-wave PAW code, using PBEsol, a GGA functional, with spin. DFT starts from a learned potential's guess (PET-MAD or PET-OMat) where that lies near the starting structure, and from the starting structure too where the guess goes far. A few collinear magnetic orders are tried wherever a moment survives, and the relaxation keeps the starting symmetry unless such an order lowers it. All this is at 0 K, for perfectly ordered crystals, without zero-point energy, spin–orbit coupling, a Hubbard U or long-range dispersion forces."}, "structure": {"cell": {"a": 5.669}, "sites": [["Li", "4a", 0, 0, 0], ["Zn", "4b", 0.5, 0.5, 0.5], ["P", "4c", 0.25, 0.25, 0.25]], "relaxed_in": "PBEsol", "starting_structure": "a measured one from the Crystallography Open Database", "before_relaxation": {"space_group": "F-43m", "cell": {"a": 5.779}, "sites": [["Li", "4a", 0, 0, 0], ["Zn", "4b", 0.5, 0.5, 0.5], ["P", "4c", 0.25, 0.25, 0.25]]}}, "values": {"volume_Å3_per_atom": 15.18, "density_g_per_cm3": 3.77, "formation_energy_eV_per_atom": -0.556, "band_gap_eV": 1.14, "least_direct_gap_eV": 1.65, "magnetic_order": "none"}, "measured": ["Measured at an unlisted temperature: a = 5.779 Å (Monatshefte für Chemie 80, 734, 1949; COD 1538772). The relaxed volume is 5.6% smaller."], "notes_on_the_results": {"notes": ["Relaxed LiZnP: space group F-43m, 3 atoms in the primitive cell, 15.18 Å³ per atom, 3.77 g/cm³", "Neighbours: Li has 4 P at 2.45 Å and 6 Zn at 2.83 Å [LiP₄ tetrahedron]. Zn has 4 P at 2.45 Å and 6 Li at 2.83 Å [ZnP₄ tetrahedron]. P has 4 Zn at 2.45 Å and 4 Li at 2.45 Å [PZn₄Li₄ cube].", "Formation energy: −0.556 eV per atom, from bcc Li (space group Im-3m), hcp Zn (space group P6_3/mmc) and black P (space group Cmce; measured enthalpies start from red P or else from white P, which lies higher).", "Magnetism: no moments survive from a start with parallel spins.", "Band gap (PBEsol): 1.14 eV, indirect, from Γ to X. The least direct gap is 1.65 eV, at Γ."]}, "run_times": {"this_calculation": ["PBEsol single point, 2 runs (3 atoms): 3 s (6×6×6 k-mesh, spin-polarised) and 3 s (9×9×9 k-mesh) on 4 vCPUs (AMD EPYC).", "PBEsol relaxation (3 atoms, 6×6×6 k-mesh, 4 steps): 3 s on 4 vCPUs (AMD EPYC).", "PBEsol single point with band energies, 2 runs (3 atoms, 6×6×6 k-mesh): 3 s (bands at 52 k-points) and 3 s (bands at 5 k-points) on 4 vCPUs (AMD EPYC).", "Together these used 60 vCPU-seconds."]}}